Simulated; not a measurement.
{"formula": "Ba2Au5Sb3", "space_group": "Ibam", "property": "relaxed structure and formation energy", "method": {"name": "r²SCAN+rVV10", "program": "dft"}, "notes": ["The values with spin–orbit coupling rest on a further run, with no atom moved. All the others leave it out.", "The hull is built from a list of measured and predicted phases of these elements, in the same method. Most of those were relaxed by a learned potential and then loosely by DFT, which in a few left the potential's cell as it was.", "In our tests the cohesive energies of 22 transition metals missed by 0.4 eV per atom on average, and a compound carries its elements' errors in proportion.", "The states at the Fermi level are averaged over about 0.1 eV.", "A label such as Au1 counts that element's sites, in the structure's order.", "The formation energy is relative to bcc Ba, fcc Au and rhombohedral Sb.", "Our list of phases has no other structure of this formula, so none was compared."], "values": {"formation_energy_eV_per_atom": -0.622, "energy_above_hull_meV_per_atom": 30, "cohesive_energy_eV_per_atom": 3.81, "band_gap_eV": 0.0, "states_at_fermi_level_per_eV_per_atom": 0.34, "unenhanced_sommerfeld_coefficient_mJ_per_K2_per_mol_of_atoms": 0.79, "density_g_per_cm3": 10.56, "volume_Å3_per_atom": 25.56, "magnetic_order": "none", "formation_energy_with_spin_orbit_eV_per_atom": -0.62, "band_gap_with_spin_orbit_eV": 0.0, "states_at_fermi_level_with_spin_orbit_per_eV_per_atom": 0.33, "dimensions_of_bonding": 3, "is_polar": false, "nearest_neighbours_Å": {"Au–Sb": 2.67, "Ba–Au": 3.56}, "neighbours": {"Ba": "10 Au at 3.56 to 3.72 Å and 6 Sb at 3.57 to 3.76 Å [1 more Sb at 3.99 Å]", "Au1": "4 Sb at 2.81 Å, 4 Au (2 at 3.46 and 2 at 3.47 Å) and 4 Ba at 3.59 Å", "Au2": "3 Sb (2 at 2.78 and 1 at 3.23 Å), 2 Au at 2.83 Å and 4 Ba (2 at 3.62 and 2 at 3.68 Å) [3 more Au at 3.46 to 3.47 Å]", "Au3": "3 Sb (1 at 2.67 and 2 at 2.78 Å), 2 Au at 2.83 Å and 4 Ba (1 at 3.56, 1 at 3.60 and 2 at 3.72 Å)", "Sb1": "6 Au (4 at 2.78 and 2 at 3.23 Å), 2 Sb at 3.46 Å and 4 Ba at 3.76 Å [distorted cuboctahedron]", "Sb2": "5 Au (1 at 2.67, 2 at 2.78 and 2 at 2.81 Å) and 4 Ba (1 at 3.57, 2 at 3.70 and 1 at 3.71 Å) [1 more Ba at 3.99 Å]"}, "lowest_mixture_of_other_formulas": [{"formula": "BaAu2Sb2", "space_group": "P2_1/m", "share_of_atoms": 0.5, "formation_energy_eV_per_atom": -0.668, "structure_is_from": "the Materials Project"}, {"formula": "BaAuSb", "space_group": "P6_3/mmc", "share_of_atoms": 0.3, "formation_energy_eV_per_atom": -1.061, "structure_is_from": "the Materials Project"}, {"formula": "Au", "share_of_atoms": 0.2}], "energy_above_that_mixture_meV_per_atom": 30}, "structure": {"cell": {"a": 11.024, "b": 13.402, "c": 6.919}, "sites": [["Ba", "8j", 0.2399, 0.1276, 0], ["Au", "4a", 0, 0, 0.25], ["Au", "8g", 0, 0.2587, 0.25], ["Au", "8j", 0.1364, 0.3824, 0], ["Sb", "4b", 0.5, 0, 0.25], ["Sb", "8j", 0.1219, 0.8687, 0]], "relaxed_in": "r²SCAN+rVV10", "before_relaxation": {"source": "a calculated one from the Alexandria database", "space_group": "Ibam", "cell": {"a": 11.162, "b": 13.681, "c": 7.017}, "sites": [["Ba", "8j", 0.2394, 0.1283, 0], ["Au", "4a", 0, 0, 0.25], ["Au", "8g", 0, 0.2598, 0.25], ["Au", "8j", 0.1374, 0.3835, 0], ["Sb", "4b", 0.5, 0, 0.25], ["Sb", "8j", 0.1206, 0.869, 0]]}}, "notes_on_the_results": {"notes": ["DFT reaches this structure both by itself and after a learned potential has taken the relaxation's first steps. No distortion of lower symmetry was looked for, except any that an order of spins or orbitals brings, so the crystal may be unstable against one.", "No lower state came from starting with parallel spins."], "on_the_method": {"known_error": "On compounds with a large volume per atom in our tests, it missed measured formation enthalpies by 0.06 eV per atom and volumes by 1.7% on average. Its competing phases and elements may have used any of our builds. Put on one zero, their energies agreed within 0.13 meV per atom in nine of ten, but about one magnetic run in fifty ended in another state."}}, "run_times": {"relaxation_and_ground_state": ["The learned potential PET-MAD, first guess at the structure, which DFT may not use (20 atoms): 14 s on 4 vCPUs (AMD EPYC).", "r²SCAN+rVV10 single point (20 atoms, 24 k-points, spin-polarised): 37 s on 4 vCPUs (AMD EPYC).", "r²SCAN+rVV10 single point, 5 runs (20 atoms): from 10 s (75 k-points, light settings) to 20 s (192 k-points) on 16 vCPUs, summing to 75 s.", "r²SCAN+rVV10 relaxation, 2 runs (20 atoms): 27 s (32 k-points, 4 steps) and 42 s (96 k-points, 7 steps) on 16 vCPUs (AMD EPYC).", "r²SCAN+rVV10 single point with band energies (20 atoms, 96 k-points, bands at 108 k-points): 47 s on 16 vCPUs (AMD EPYC).", "r²SCAN+rVV10 single point with density of states (20 atoms, 45 k-points, 360-point k-mesh for the density of states): 25 s on 16 vCPUs (AMD EPYC).", "r²SCAN+rVV10+SOC single point with density of states (20 atoms, 45 k-points, 360-point k-mesh for the density of states): 86 s on 16 vCPUs (AMD EPYC).", "Together these used 84 vCPU-minutes."]}}